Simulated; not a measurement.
{"formula": "Sc3AuZn2", "space_group": "P-3m1", "property": "Mössbauer parameters", "of": {"nucleus": "197Au"}, "method": {"name": "r²SCAN", "program": "dft", "known_error": "Those of linear gold(I) were 11 to 38% too small, and those of square-planar gold(III) up to 1.9 mm/s off, most of all where the measured one is near zero."}, "notes": ["Spin–orbit coupling is left out, which can move the gradients at and beside Au. In our tests it moved some heavy elements' by next to nothing, and Bi's in Bi₂Se₃ by over half.", "The line was fitted to shifts from −1.47 to +2.45 mm/s, so one outside that range may be further off."], "structure": {"cell": {"a": 4.735, "c": 5.799}, "sites": [["Sc", "1a", 0, 0, 0], ["Sc", "2d", "1/3", "2/3", 0.3354], ["Au", "1b", 0, 0, 0.5], ["Zn", "2d", "1/3", "2/3", 0.8478]], "relaxed_in": "r²SCAN", "starting_structure": "a calculated one from the Alexandria database"}, "values": {"sites": {"Au": {"isomer_shift_mm_per_s": null, "quadrupole_splitting_mm_per_s": 0.45, "Vzz_1e21_V_per_m2": 4.26, "asymmetry": 0, "Vzz_axis": "along c (towards a neighbouring Sc)"}}}, "ground_state": {"method": "r²SCAN", "program": "dft", "energy_above_hull_meV_per_atom": 5, "magnetic_order": "none"}, "notes_on_the_results": {"notes": ["The parameters are for atoms at rest. Velocities are for the γ ray of 77.3 keV. The splitting has the sign of eQVzz, for the ground level's tabulated quadrupole moment Q of +547 mb (Stone, IAEA, INDC(NDS)-0833, 2021).", "At Au the isomer shift comes out as +5.82 mm/s.", "By Löwdin's projections in the DFT code, Au's d orbitals hold 9.56 electrons, and dxy + dx²−y² − (dxz + dyz)/2 − dz² is 0.00, with z along the axis of Vzz. These counts move charge from anions to cations, so they compare only between sites with like neighbours, and to about 0.03 electron. A positive imbalance makes Vzz more positive, but uneven p orbitals, which aren't counted, often outweigh it.", "The isomer shift is against a source in Pt, from the density at the nucleus by a straight line that is fitted to the measured shifts of 12 sites. It misses those by nearly a fifth of their range, so the shift isn't given as a value."]}, "run_times": {"this_property": ["r²SCAN single point with electric field gradients (6 atoms, 3,888 k-points): 84 s on 4 vCPUs (Intel Xeon).", "r²SCAN single point with electric field gradients on a coarser k-mesh as a check (6 atoms, 2,112 k-points): 28 s on 4 vCPUs (Intel Xeon).", "r²SCAN single point (6 atoms, 972 k-points): 17 s on 4 vCPUs (AMD EPYC).", "Together these used 8.6 vCPU-minutes."]}}